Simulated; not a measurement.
{"formula": "Li2FeV(PO4)2", "space_group": "P2_1/m", "property": "refractive index and optical absorption", "method": {"name": "r²SCAN+U by independent particles, moved to HSE06's gap, without excitons, local fields, phonons or spin–orbit coupling", "program": "dft", "known_error": "We have no test on magnets, and in our tests on 54 other crystals with direct gaps over 1.2 eV, it missed the refractive index measured below the gap by 3% on average."}, "notes": ["In a magnet one shift for all transitions is crude, and those within an ion's own shell, which colour many such crystals, are missing.", "The onsets share the error of HSE06's gap. In our tests on 44 magnetic insulators of 3d metals, HSE06 missed the measured gap, mostly an edge of absorption, by 0.7 eV on average, and was usually too wide.", "Coordinates of k are in the reciprocal axes of the conventional cell.", "The remaining notes are on the crystal's structure and ground state.", "In our tests on oxides, the gap in r²SCAN with a U missed measured ones by 0.5 eV on average, and was about as often too wide as too narrow.", "r²SCAN+U can choose the wrong magnetic order, or give one to a crystal that really has none."], "values": {"refractive_index_at_long_wavelengths": 1.71, "electronic_permittivity": 2.91, "refractive_index_at_589_nm": 1.73, "refractive_index_at_589_nm_by_polarisation": {"at 10° from c": 1.71, "along b": 1.72, "at 10° from a": 1.74}, "birefringence_at_long_wavelengths": 0.021, "birefringence_at_589_nm": 0.026, "abbe_number": 43, "onset_of_direct_absorption_at_1_per_μm_eV": 3.5, "onset_above_band_gap_eV": 0.11, "onset_of_direct_absorption_at_10_per_μm_eV": 3.68, "direct_absorption_at_589_nm_per_μm": 0, "efficiency_of_an_ideal_solar_cell_0.5_μm_thick_by_direct_absorption_percent": 1.0}, "structure": {"cell": {"a": 4.694, "b": 6.011, "c": 10.332, "beta": 90.22}, "sites": [["Li", "2a", 0, 0, 0], ["Li", "2d", 0.5, 0, 0.5], ["Fe", "2e", 0.0303, 0.25, 0.2779], ["V", "2e", 0.4826, 0.25, 0.7762], ["P", "2e", 0.5909, 0.25, 0.0916], ["P", "2e", 0.9181, 0.25, 0.592], ["O", "2e", 0.2425, 0.25, 0.5943], ["O", "2e", 0.2665, 0.25, 0.0958], ["O", "2e", 0.7117, 0.25, 0.953], ["O", "2e", 0.7919, 0.25, 0.4545], ["O", "4f", 0.2159, 0.5464, 0.3365], ["O", "4f", 0.2726, 0.5461, 0.8387]], "relaxed_in": "r²SCAN+U (U = 2.5 eV on Fe and 1 eV on V)", "starting_structure": "a calculated one from the Materials Project"}, "ground_state": {"method": "r²SCAN+U", "program": "dft", "energy_above_hull_meV_per_atom": 7, "magnetic_order": "antiferromagnetic"}, "notes_on_the_results": {"notes": ["Every transition is moved up by 1.07 eV, which makes the least direct gap 3.50 eV, as in HSE06. The band gap in HSE06 is 3.39 eV, and without phonons nothing is absorbed between the two.", "The transition across r²SCAN+U's least direct gap, at a point near k = (0, 0.07, 0), is weak: its Kane energy 2|p|²/m is 0.03 eV, as a mean over polarisations. That is summed over the 2 transitions within about 0.03 eV of the lowest. No transition at that point up to 3.0 eV higher has a mean Kane energy of 1 eV.", "Some polarisation reaches 1 per μm at 3.50 eV, and each has done so by 5.67 eV. But they don't all reach it at once until 5.83 eV.", "Up to 11 eV, the mean ε₂, smoothed by 0.1 eV, has peaks of 0.57 at 3.7 eV and 0.18 at 6.1 eV."]}, "run_times": {"this_property": ["HSE06 single point with band energies (28 atoms, 30 k-points, bands at 7 k-points, spin-polarised): 3.4 min on 16 vCPUs (Intel Xeon).", "r²SCAN+U single point with independent-particle optics (28 atoms, 120 k-points, 30-point k-mesh for the optics, 183 bands, k·p interpolation between the k-points, spin-polarised): 3.0 min on 16 vCPUs (Intel Xeon).", "r²SCAN+U single point with independent-particle optics (28 atoms, 120 k-points, 1 k-point for the optics, 58 empty bands, spin-polarised): 2.9 min on 16 vCPUs (Intel Xeon).", "Together these used 2.5 vCPU-hours."]}}